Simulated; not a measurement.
{"formula": "AgCd2GaO4", "space_group": "I-42m", "property": "orbital make-up of the electronic states", "method": {"name": "r²SCAN, with Löwdin's projections of the states", "program": "our DFT code", "known_error": "In our tests on 61 crystals, our DFT code and VASP agreed within 0.05 eV on a centre and 1 point on a share nine times in ten, but another choice of orbitals often changes a share by 10 to 60% of itself, and typically moves a centre by 0.1 eV, or by 0.3 for an early metal's d and 0.7 for a metal's p."}, "notes": ["Our DFT code projects the states on free atoms' orbitals, made orthogonal by Löwdin's method, and our own script averages over energy, so counts and shares are approximate.", "A shell's centre is the mean energy of the middle 80% of its filled states, over all its element's atoms, and its marks are the means around their 10% and 90% points. Its count includes its share of the bonds, so a formally empty shell has one too.", "What a shell has below the lowest energy that is counted, as in the 2s bands of N, O and F, is left out, so its count can be short.", "In our tests against measurement (in arXiv:1505.05245 and arXiv:2007.11150), r²SCAN put the d states of Zn and Cd 1.6 to 3.2 eV too high.", "Energies are from the Fermi level, and states are counted down to −12 eV, or −17 for Cd 4d and Ga 4s. A shell may have gaps between its marks, so its centre is a mean and needn't be a level. Weight in a distant band can pull a mark far out, and the centre too.", "Densities of states are of both spins, and are converged to about 5%, except beside narrow peaks and in dips. Those at the Fermi level are averaged over about 0.1 eV, so beside a steep edge they take in its tail.", "The rest of the states lies in shells that aren't named, such as most elements' outer s, or in no orbital, as between the atoms. Most metals' empty p shells aren't projected on, so their neighbours' counts and shares take in part of that weight.", "The remaining notes are on the crystal's structure and ground state.", "r²SCAN puts Cu's and Ag's filled d levels too high, so such a compound's gap is typically 0.8 to 1.5 eV too narrow, and can close."], "caution": "Some of these results are doubtful; see the notes after them.", "values": {"filled_shells": {"Ag 4d": {"electrons_per_atom": 9.9, "centre_eV": -1.92, "lower_mark_eV": -3.5, "upper_mark_eV": -0.6}, "Cd 4d": {"electrons_per_atom": 9.9, "centre_eV": -7.13, "lower_mark_eV": -7.5, "upper_mark_eV": -5.4}, "Ga 4s": {"electrons_per_atom": 0.5, "centre_eV": -5.92, "lower_mark_eV": -7.7, "upper_mark_eV": -3.8}, "Ga 4p": {"electrons_per_atom": 0.8, "centre_eV": -3.95, "lower_mark_eV": -6.6, "upper_mark_eV": -1.8}, "O 2p": {"electrons_per_atom": 5.2, "centre_eV": -2.84, "lower_mark_eV": -5.9, "upper_mark_eV": -0.9}}, "states_at_the_fermi_level_per_eV_per_atom": 0.011, "mean_states_per_eV_per_atom_in_ranges_from_the_fermi_level": {"−1.5 to 0 eV": 0.7, "−0.3 to 0 eV": 0.54, "0 to 0.3 eV": 0.003, "0 to 1.5 eV": 0.019}, "shares_at_the_fermi_level_percent": {"O 2p": 52, "Ag 4d": 44, "Cd 4d": 2, "the rest": 3}, "states_at_the_fermi_level_per_eV_per_atom_of_its_element": {"Ag 4d": 0.038, "Cd 4d": 0.001, "Ga 4s": 0.0, "Ga 4p": 0.0, "O 2p": 0.011}}, "structure": {"cell": {"a": 5.182, "c": 8.828}, "sites": [["Ag", "2a", 0, 0, 0], ["Cd", "4d", 0, 0.5, 0.25], ["Ga", "2b", 0, 0, 0.5], ["O", "8i", 0.2083, 0.2083, 0.382]], "relaxed_in": "r²SCAN", "starting_structure": "a calculated one, made by putting other elements into a structure from the Materials Project or the Crystallography Open Database and relaxing it with the learned potential PET-OMat"}, "ground_state": {"method": "r²SCAN", "program": "our DFT code", "energy_above_hull_meV_per_atom": 80, "magnetic_order": "none"}, "notes_on_the_results": {"notes": ["Averaged over about 0.1 eV, the curve that gives the ranges' means has 0.077 at its own Fermi level, so the figures at the Fermi level depend much on how the states are smeared and sampled.", "Within 1.5 eV of the Fermi level the density of states, per eV and atom and averaged over about 0.1 eV, is highest (1.48) at −1.10 eV. It stays above half of that from −1.38 to −0.83 eV. Within 1.5 eV of the Fermi level it is lowest (0.003) at +0.15 eV."]}, "run_times": {"this_property": ["Our DFT code, r²SCAN single point with density of states (8 atoms, 8×8×8 k-mesh, 15×15×15 k-mesh for the density of states): 16 s on 16 vCPUs (AMD EPYC)."]}}